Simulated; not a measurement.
{"formula": "C12H11Br2HgN3O2", "space_group": "P-1", "property": "electric field gradients and quadrupole couplings", "method": {"name": "r²SCAN+rVV10", "program": "dft", "known_error": "These runs use's own PAW data, which differ from the ground state's."}, "notes": ["The gradients are for atoms at rest. Vzz is the tensor's principal value of largest size. A coupling is the size of eQVzz/h, for the isotope's tabulated quadrupole moment Q (Stone, IAEA, INDC(NDS)-0833, 2021). A site's number counts its element's sites in the structure's order.", "Spin–orbit coupling is left out, which can move the gradients at and beside Hg. In our tests it moved some heavy elements' by next to nothing, and Bi's in Bi₂Se₃ by over half.", "We haven't compared a gradient at Hg with measurement, so the known error doesn't cover it.", "Our tests had no ²H, and no ¹⁴N in a molecule. Where water or a CH₃, NH₃ or NH₄ group turns, a measured coupling is an average, and can be far smaller."], "caution": "The crystal's structure or ground state is in some doubt; see the notes after the results.", "values": {"sites": {"Hg": {"Vzz_1e21_V_per_m2": -36.1, "asymmetry": 0.67, "Vzz_axis": "towards a neighbouring Br", "isotope": "201Hg", "quadrupole_coupling_size_MHz": 338, "highest_NQR_line_MHz": 181}, "C1": {"Vzz_1e21_V_per_m2": 3.48, "asymmetry": 0.69}, "C2": {"Vzz_1e21_V_per_m2": 3.48, "asymmetry": 0.53}, "C3": {"Vzz_1e21_V_per_m2": 4.8, "asymmetry": 0.09}, "C4": {"Vzz_1e21_V_per_m2": 2.84, "asymmetry": 0.43}, "C5": {"Vzz_1e21_V_per_m2": 3.38, "asymmetry": 0.7}, "C6": {"Vzz_1e21_V_per_m2": -3.2, "asymmetry": 0.3}, "C7": {"Vzz_1e21_V_per_m2": 3.13, "asymmetry": 0.56}, "C8": {"Vzz_1e21_V_per_m2": -2.6, "asymmetry": 0.19}, "C9": {"Vzz_1e21_V_per_m2": 2.11, "asymmetry": 0.29}, "C10": {"Vzz_1e21_V_per_m2": 3.01, "asymmetry": 0.4}, "C11": {"Vzz_1e21_V_per_m2": 2.94, "asymmetry": 0.19}, "C12": {"Vzz_1e21_V_per_m2": 2.73, "asymmetry": 0.16}, "O1": {"Vzz_1e21_V_per_m2": 17.1, "asymmetry": 0.7, "isotope": "17O", "quadrupole_coupling_size_MHz": 10.6, "highest_NQR_line_MHz": 2.94}, "O2": {"Vzz_1e21_V_per_m2": -15.4, "asymmetry": 0.07, "isotope": "17O", "quadrupole_coupling_size_MHz": 9.5, "highest_NQR_line_MHz": 2.85}, "N1": {"Vzz_1e21_V_per_m2": -10.4, "asymmetry": 0.49, "isotope": "14N", "quadrupole_coupling_size_MHz": 5.13, "highest_NQR_line_MHz": 4.47}, "N2": {"Vzz_1e21_V_per_m2": -7.68, "asymmetry": 0.48, "isotope": "14N", "quadrupole_coupling_size_MHz": 3.8, "highest_NQR_line_MHz": 3.3}, "N3": {"Vzz_1e21_V_per_m2": -6.06, "asymmetry": 0.48, "isotope": "14N", "quadrupole_coupling_size_MHz": 2.99, "highest_NQR_line_MHz": 2.6}, "H1": {"Vzz_1e21_V_per_m2": 2.67, "asymmetry": 0.1, "isotope": "2H", "quadrupole_coupling_size_MHz": 0.185, "highest_NQR_line_MHz": 0.143}, "H2": {"Vzz_1e21_V_per_m2": 2.64, "asymmetry": 0.08, "isotope": "2H", "quadrupole_coupling_size_MHz": 0.183, "highest_NQR_line_MHz": 0.141}, "H3": {"Vzz_1e21_V_per_m2": 2.54, "asymmetry": 0.09, "isotope": "2H", "quadrupole_coupling_size_MHz": 0.175, "highest_NQR_line_MHz": 0.136}, "H4": {"Vzz_1e21_V_per_m2": 2.69, "asymmetry": 0.07, "isotope": "2H", "quadrupole_coupling_size_MHz": 0.186, "highest_NQR_line_MHz": 0.143}, "H5": {"Vzz_1e21_V_per_m2": 3.22, "asymmetry": 0.18, "isotope": "2H", "quadrupole_coupling_size_MHz": 0.222, "highest_NQR_line_MHz": 0.177}, "H6": {"Vzz_1e21_V_per_m2": 2.5, "asymmetry": 0.1, "isotope": "2H", "quadrupole_coupling_size_MHz": 0.173, "highest_NQR_line_MHz": 0.134}, "H7": {"Vzz_1e21_V_per_m2": 2.7, "asymmetry": 0.06, "isotope": "2H", "quadrupole_coupling_size_MHz": 0.186, "highest_NQR_line_MHz": 0.143}, "H8": {"Vzz_1e21_V_per_m2": 2.78, "asymmetry": 0.1, "isotope": "2H", "quadrupole_coupling_size_MHz": 0.192, "highest_NQR_line_MHz": 0.149}, "H9": {"Vzz_1e21_V_per_m2": 2.82, "asymmetry": 0.07, "isotope": "2H", "quadrupole_coupling_size_MHz": 0.195, "highest_NQR_line_MHz": 0.15}, "H10": {"Vzz_1e21_V_per_m2": 2.76, "asymmetry": 0.07, "isotope": "2H", "quadrupole_coupling_size_MHz": 0.191, "highest_NQR_line_MHz": 0.146}, "H11": {"Vzz_1e21_V_per_m2": 2.64, "asymmetry": 0.05, "isotope": "2H", "quadrupole_coupling_size_MHz": 0.183, "highest_NQR_line_MHz": 0.139}, "Br1": {"Vzz_1e21_V_per_m2": 42.3, "asymmetry": 0.22, "isotope": "79Br", "quadrupole_coupling_size_MHz": 316, "highest_NQR_line_MHz": 159}, "Br2": {"Vzz_1e21_V_per_m2": 38.0, "asymmetry": 0.29, "isotope": "79Br", "quadrupole_coupling_size_MHz": 283, "highest_NQR_line_MHz": 144}}}, "structure": {"cell": {"a": 7.807, "b": 8.124, "c": 12.976, "alpha": 97.08, "beta": 96.88, "gamma": 117.06}, "sites": [["Hg", "2i", 0.2426, 0.4981, 0.4841], ["C", "2i", 0.0069, 0.0791, 0.3275], ["C", "2i", 0.0257, 0.0682, 0.7528], ["C", "2i", 0.1118, 0.4971, 0.8769], ["C", "2i", 0.1724, 0.1419, 0.1582], ["C", "2i", 0.2016, 0.2909, 0.2362], ["C", "2i", 0.2781, 0.8224, 0.8675], ["C", "2i", 0.2744, 0.1841, 0.0665], ["C", "2i", 0.3342, 0.0094, 0.9168], ["C", "2i", 0.3457, 0.788, 0.7773], ["C", "2i", 0.4609, 0.16, 0.8758], ["C", "2i", 0.4707, 0.9395, 0.7362], ["C", "2i", 0.4711, 0.8767, 0.2143], ["O", "2i", 0.1568, 0.6875, 0.9151], ["O", "2i", 0.3636, 0.3459, 0.0526], ["N", "2i", 0.0604, 0.9625, 0.1642], ["N", "2i", 0.1218, 0.2578, 0.3216], ["N", "2i", 0.2564, 0.0269, 0.006], ["H", "2i", 0.0176, 0.4136, 0.9264], ["H", "2i", 0.0592, 0.9468, 0.6034], ["H", "2i", 0.0333, 0.449, 0.7943], ["H", "2i", 0.1214, 0.2127, 0.7479], ["H", "2i", 0.1766, 0.9052, 0.0304], ["H", "2i", 0.2462, 0.4843, 0.8853], ["H", "2i", 0.294, 0.4355, 0.2301], ["H", "2i", 0.3034, 0.6446, 0.7398], ["H", "2i", 0.3709, 0.7603, 0.2459], ["H", "2i", 0.4766, 0.0866, 0.3345], ["H", "2i", 0.5046, 0.3031, 0.9142], ["Br", "2i", 0.1595, 0.7485, 0.4434], ["Br", "2i", 0.3706, 0.3274, 0.5936]], "relaxed_in": "r²SCAN+rVV10", "starting_structure": "a measured one from the Crystallography Open Database"}, "ground_state": {"method": "r²SCAN+rVV10", "program": "dft", "energy_above_hull_meV_per_atom": 263, "magnetic_order": "none"}, "notes_on_the_results": {"notes": ["The remaining notes are on the crystal's structure and ground state.", "Its volume ends 7% smaller than in the measured structure from which it began. The calculation leaves out thermal and zero-point expansion.", "In our tests on crystals of molecules, so narrow a gap in r²SCAN+rVV10 was typically 25 to 40% narrower than HSE06's, which may itself be too narrow."]}, "run_times": {"this_property": ["r²SCAN+rVV10 single point with electric field gradients (62 atoms, 75 k-points): 3.1 min on 4 vCPUs (Intel Xeon)."]}}